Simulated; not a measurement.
{"formula": "NaF", "space_group": "Fm-3m", "property": "the optical frequencies, with the atoms that move in each", "method": {"name": "lattice dynamics at Γ, starting from the crystal as relaxed in r²SCAN+D4", "program": "our DFT code", "run_in": "r²SCAN+D4", "as_run": ["Our DFT code calculated the vibrations at Γ from displacements in r²SCAN+D4, for the relaxed crystal."], "in_general": "The harmonic frequencies at the zone centre of the primitive cell are calculated in the ground state's own method and magnetic order, for a metal or an insulator. They leave out the longitudinal shift, anharmonicity and the rest of the zone, so they can't show that a crystal is stable. Against 15 or more crystals' measurements, r²SCAN's and HSE06's highest frequency was typically 2 or 3% off, more if soft. Our DFT code gives the force constants, or VASP the forces on displaced atoms, from which our own scripts take them. The scripts impose the crystal's symmetry and the acoustic sum rule, and find the modes."}, "notes": ["Our DFT code calculated the vibrations at Γ from displacements in r²SCAN+D4, for the relaxed crystal."], "structure": {"cell": {"a": 4.586}, "sites": [["Na", "4a", 0, 0, 0], ["F", "4b", 0.5, 0.5, 0.5]], "relaxed_in": "r²SCAN+D4", "starting_structure": "a measured one from the Crystallography Open Database"}, "values": {"lowest_optical_vibration_at_Γ_in_cm⁻¹": 265, "highest_vibration_at_Γ_without_the_longitudinal_shift_in_cm⁻¹": 265}, "notes_on_the_results": {"notes": ["Optical vibrations at Γ in cm⁻¹: 265 (×3). Its kinetic energy is 55% F and 45% Na. In a polar crystal these are the transverse frequencies.", "Each element's frequency in cm⁻¹, if one of its atoms moved in every primitive cell, all in step, with the other atoms held, as a root mean square over sites and directions: Na 179 and F 196. That leaves out the forces between an atom and its own copies, the nearest 3.2 Å away, so an atom that moved alone could be far faster. The root mean square of all the frequencies at Γ, with the three acoustic ones as zero, is 188 cm⁻¹."]}, "run_times": {"this_calculation": ["Our DFT code, r²SCAN+D4 finite-difference Γ-point phonons with their ground state (2 atoms, 7×7×7 k-mesh): 4 s on 4 vCPUs (Intel Xeon)."]}}